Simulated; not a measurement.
{"formula": "C24H22Cl2N4O6", "space_group": "P-1", "property": "orbital make-up of the electronic states", "method": {"name": "r²SCAN+rVV10, with Löwdin's projections of the states", "program": "our DFT code", "known_error": "In our tests on 61 crystals, our DFT code and VASP agreed within 0.05 eV on a centre and 1 point on a share nine times in ten, but another choice of orbitals often changes a share by 10 to 60% of itself, and typically moves a centre by 0.1 eV, or by 0.3 for an early metal's d and 0.7 for a metal's p."}, "notes": ["Our DFT code projects the states on free atoms' orbitals, made orthogonal by Löwdin's method, and our own script averages over energy, so counts and shares are approximate.", "A shell's centre is the mean energy of the middle 80% of its filled states, over all its element's atoms, and its marks are the means around their 10% and 90% points. Its count includes its share of the bonds, so a formally empty shell has one too.", "Energies are from the valence-band top, and states are counted down to −12 eV. A shell may have gaps between its marks, so its centre is a mean and needn't be a level. Weight in a distant band can pull a mark far out, and the centre too.", "The shares of the highest filled and the lowest empty state are means over any states that are degenerate with them. Those within 0.3 eV can differ, since a flatter band nearby can outweigh that state.", "The rest of the states lies in shells that aren't named, such as most elements' outer s, or in no orbital, as between the atoms."], "caution": "Some of these results are doubtful; see the notes after them.", "structure": {"cell": {"a": 4.9, "b": 8.575, "c": 13.45, "alpha": 97.77, "beta": 92.02, "gamma": 101.84}, "sites": [["C", "2i", 0.0435, 0.4625, 0.2843], ["C", "2i", 0.0285, 0.3322, 0.5731], ["C", "2i", 0.0801, 0.3976, 0.6742], ["C", "2i", 0.1684, 0.5062, 0.8772], ["C", "2i", 0.1546, 0.2095, 0.5324], ["C", "2i", 0.2585, 0.3367, 0.7346], ["C", "2i", 0.3005, 0.0077, 0.0757], ["C", "2i", 0.3568, 0.7338, 0.6858], ["C", "2i", 0.3343, 0.1513, 0.5937], ["C", "2i", 0.3875, 0.2135, 0.6945], ["C", "2i", 0.3887, 0.8633, 0.0496], ["C", "2i", 0.3938, 0.1447, 0.03], ["H", "2i", 0.1107, 0.6211, 0.4739], ["H", "2i", 0.1091, 0.3534, 0.1357], ["H", "2i", 0.114, 0.1609, 0.4534], ["H", "2i", 0.2021, 0.5464, 0.9575], ["H", "2i", 0.2673, 0.487, 0.3048], ["H", "2i", 0.4009, 0.8573, 0.6698], ["H", "2i", 0.4373, 0.7348, 0.7629], ["H", "2i", 0.4388, 0.355, 0.8812], ["H", "2i", 0.4351, 0.0561, 0.5627], ["H", "2i", 0.4624, 0.6608, 0.6331], ["H", "2i", 0.4709, 0.8297, 0.2574], ["O", "2i", 0.0614, 0.6791, 0.6738], ["O", "2i", 0.3034, 0.7374, 0.0869], ["O", "2i", 0.3186, 0.2759, 0.0485], ["N", "2i", -0.0025, 0.5681, 0.8249], ["N", "2i", 0.3048, 0.3997, 0.8362], ["Cl", "2i", 0.0618, 0.0164, 0.1677]], "relaxed_in": "r²SCAN+rVV10", "starting_structure": "a measured one from the Crystallography Open Database"}, "values": {"filled_shells": {"C 2p": {"electrons_per_atom": 2.5, "centre_eV": -5.91, "lower_mark_eV": -9.7, "upper_mark_eV": -1.9}, "H 1s": {"electrons_per_atom": 0.6, "centre_eV": -6.67, "lower_mark_eV": -10.2, "upper_mark_eV": -3.6}, "O 2p": {"electrons_per_atom": 4.5, "centre_eV": -4.09, "lower_mark_eV": -8.0, "upper_mark_eV": -1.3}, "N 2p": {"electrons_per_atom": 3.3, "centre_eV": -6.52, "lower_mark_eV": -10.4, "upper_mark_eV": -2.1}, "Cl 3p": {"electrons_per_atom": 5.1, "centre_eV": -3.64, "lower_mark_eV": -6.7, "upper_mark_eV": -1.6}}, "shares_within_0.3_eV_of_the_valence_band_top_percent": {"C 2p": 53, "O 2p": 24, "Cl 3p": 20, "the rest": 2}, "shares_within_0.3_eV_of_the_conduction_band_bottom_percent": {"C 2p": 52, "O 2p": 43, "N 2p": 1, "H 1s": 1, "the rest": 3}, "shares_of_the_highest_filled_state_percent": {"C 2p": 56, "O 2p": 25, "Cl 3p": 17, "the rest": 2}, "shares_of_the_lowest_empty_state_percent": {"C 2p": 53, "O 2p": 42, "N 2p": 1, "H 1s": 1, "the rest": 3}}, "ground_state": {"method": "r²SCAN+rVV10", "program": "our DFT code", "energy_above_hull_meV_per_atom": 276, "magnetic_order": "none"}, "notes_on_the_results": {"notes": ["What a shell has below the lowest energy that is counted, as in the 2s bands of N, O and F, is left out, so its count can be short. That limit may run through a band here, so the marks and centres of H 1s and N 2p may depend on it.", "The remaining notes are on the crystal's structure and ground state.", "In our tests on crystals of molecules, so narrow a gap in r²SCAN+rVV10 was typically 25 to 40% narrower than HSE06's, which may itself be too narrow."]}, "run_times": {"this_property": ["Our DFT code, r²SCAN+rVV10 single point with density of states (58 atoms, 54 k-points, 420-point k-mesh for the density of states): 2.5 min on 16 vCPUs (AMD EPYC)."]}}